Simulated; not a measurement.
{"step": "MoO(CH2CHCH2)* → Mo(CH2CHCH2)* + O*", "face": "Mo(321)", "about": "Part of a network of reactions for the thermal atomic layer deposition of Mo on itself. The slab was cut from the crystal at rev-vdW-DF2's lattice (a = 3.149 Å), and is 8.2 Å thick, with its lowest 45% of atoms held. It has narrow (110) terraces, between close-packed steps. In rev-vdW-DF2's tests of this slab with Cl, CO and an adatom, a finer k-mesh than the energies' moved an energy of adsorption by up to 0.02 eV (0.9%), a wider cell (where the site was the same) by 0.010 eV (0.5%), and more held layers by 0.007 eV (0.4%), where the percentages are of those energies' mean size.", "method": "Plane-wave PAW DFT in our DFT code. rev-vdW-DF2 made the structures and vibrations, from starts that learned potentials proposed, and r²SCAN+rVV10, optB88-vdW and RPBE are single points on those structures. optB88-vdW is close kin to rev-vdW-DF2, so their agreement shows little, and RPBE has no dispersion, so it binds large fragments too weakly. A star marks what is adsorbed. Each fragment is alone in its cell on a clean face, where a film that grows is crowded and rough. Energies are electronic, with no zero-point energy unless they say so. The slab is Mo66, with its lowest 30 atoms held, in a cell of 1.11 nm² by 25 Å, with a dipole correction. Its k-mesh is 2×2 shifted for structures and 3×3 for energies, which are extrapolated from a Gaussian smearing of 0.2 eV. Each energy had a search for lower electronic states. rev-vdW-DF2's also tested for a magnet, and the other methods have spin only where it found one. Wavenumbers are with the slab held still, so by the reduced mass the stretch of a bond to one of its atoms is too low, by up to about half where that atom is much the lighter. Reactants and products are each at their lowest found, and apart, from runs that aren't among those timed here. Atoms count as bonded within 1.22 times the sum of their covalent radii plus 0.1 Å, and hollows of different stacking aren't told apart.", "search": "The learned potential PET-MAD began 18 scans and 40 guesses with the bonds half made, and refined the lowest, which it also tried at 24 other places. Another learned potential climbed from 32 copies of the lowest tops. DFT tried 4 of the lowest paths, and a lower one may exist. Moves between sites and conformers are taken to be faster than the step. One calculator jumped between all these structures, which is the likely cause of any warning on its trajectory's energy.", "known_errors": ["Against 15 barriers of small molecules on Ru, Rh, Ir and NiAl, derived from measurements (three are those of functionals that match molecular beams, one of them RPBE), the mean absolute error was 0.41 eV (46% of the mean size) in rev-vdW-DF2, 0.50 (55%) in r²SCAN+rVV10, 0.35 (39%) in optB88-vdW and 0.16 (18%) in RPBE. On average rev-vdW-DF2 put the 7 from the gas 0.56 eV (77%) too low, the 5 splittings on the surface 0.29 eV (31%) too low and the 3 recombinations 0.28 eV (22%) too high. In rev-vdW-DF2, 29 differences between them of over 0.2 eV (0.87 on average) were 58% off, and 86% had the right sign. So rev-vdW-DF2 missed our pass mark (0.2 eV and 25%, with differences under 50% off and 85% right in sign). RPBE met it. Trends between faces are barely tested. No measured case had a halogen, a precursor or a large ligand, or was on Mo or a silicide.", "In all 26 whole reactions that were checked against tabulated enthalpies (of metal halides, carbonyls and RuO₄), all four methods put the way from the gaseous precursor to the film too far uphill, by a mean 1.6 to 1.9 eV a molecule (47% to 57% of the mean size). Their spread doesn't show this error, and how it's shared among the steps is unknown.", "A random 162 steps were searched again on PET-MAD alone, about three times as hard and from another seed. In rev-vdW-DF2 its top was over 0.1 eV lower (about 14% of a typical barrier) in 24, and that much higher in 11. Only 10 of the lower ones were converged saddles that lead to the products, and those were at most 0.5 eV lower.", "As a test of the program alone, VASP made r²SCAN+rVV10 single points on the same structures for 1099 steps of smaller fragments without spin. Its barriers differed from our DFT code's by a mean 0.004 eV (0.6% of their mean size), and by at most 0.03."], "outcome": "The top is a saddle that was converged on DFT's forces, with a negative curvature along its mode. DFT relaxations from its two sides gave the structures before and after it. Those could stop at 0.05 eV/Å, so either may be a shelf and no true minimum.", "top_above_the_reactants_eV": {"rev-vdW-DF2": 0.47, "r²SCAN+rVV10": 0.53, "optB88-vdW": 0.5, "RPBE": 0.65, "range": "0.18 eV, 33% of their mean size (0.06 eV without RPBE)"}, "reaction_energy_eV": {"rev-vdW-DF2": -0.17, "r²SCAN+rVV10": -0.18, "optB88-vdW": -0.16, "RPBE": -0.22, "range": "0.06 eV, 33% of their mean size (0.02 eV without RPBE)", "signs": "agree"}, "rates": {"about": "By transition-state theory, at kT/h over the highest in free energy of the top and the two sides, with no tunnelling, diffusion or count of equivalent paths. Where two fragments meet, a constant is per site, and is to be multiplied by both coverages. The adsorbate's atoms vibrate harmonically on a rigid slab, with imaginary modes and those under 50 cm⁻¹ raised to that, which understates the entropy of what is loosely bound.", "°C": [200, 300, 400], "forward": {"rev-vdW-DF2_zero_point_change_to_the_top_eV": -0.05, "rev-vdW-DF2_prefactor_over_the_top_at_300_°C_per_s": "4.8e+12", "log10_rate_constant_per_s": {"rev-vdW-DF2": [8.2, 9.0, 9.6], "r²SCAN+rVV10": [7.6, 8.5, 9.2], "optB88-vdW": [7.8, 8.7, 9.3], "RPBE": [6.3, 7.5, 8.3], "range": [1.9, 1.5, 1.3], "range_without_RPBE": [0.6, 0.5, 0.4]}}, "backward": {"rev-vdW-DF2_zero_point_change_to_the_top_eV": -0.06, "rev-vdW-DF2_prefactor_over_the_top_at_300_°C_per_s": "4.0e+12", "log10_rate_constant_per_s": {"rev-vdW-DF2": [6.5, 7.6, 8.4], "r²SCAN+rVV10": [5.8, 7.0, 7.8], "optB88-vdW": [6.1, 7.3, 8.1], "RPBE": [4.0, 5.6, 6.6], "range": [2.5, 2.0, 1.8], "range_without_RPBE": [0.7, 0.6, 0.6]}}}, "in_rev-vdW-DF2": {"apart": {"MoO(CH2CHCH2)*": "Mo to 6 Mo; C to 1 Mo (×2); C to 3 Mo; H to 1 Mo; O to 2 Mo", "Mo(CH2CHCH2)*": "Mo to 6 Mo; C to 2 Mo (×2); C to 1 Mo", "O*": "O to 3 Mo"}, "along_the_path": {"before": {"eV_against_the_top_on_the_structures_mesh": -0.08, "parting_Mo1–O10_Å": 2.21, "bonded": "Mo to 6 Mo; C to 3 Mo; C to 1 Mo; C to 2 Mo; O to 3 Mo"}, "top": {"eV_against_the_top_on_the_structures_mesh": 0.0, "parting_Mo1–O10_Å": 2.44, "bonded": "Mo to 6 Mo; C to 3 Mo; C to 1 Mo; C to 2 Mo; O to 2 Mo"}, "after": {"eV_against_the_top_on_the_structures_mesh": -0.33, "parting_Mo1–O10_Å": 3.59, "bonded": "Mo to 6 Mo; C to 3 Mo; C to 1 Mo; C to 2 Mo; O to 2 Mo"}}, "at_the_top": {"bonds_to_the_slab_Å": {"Mo1–Mo(s)": [2.49, 2.52, 2.67, 2.94, 3.02, 3.26], "C2–Mo(s)": [2.34, 2.43, 2.53], "C5–Mo(s)": [2.14], "C7–Mo(s)": [2.3, 2.53], "O10–Mo(s)": [1.99, 2.05]}, "own_bonds_Å": {"Mo1–C5": 2.48, "C2–C5": 1.51, "C5–C7": 1.49, "Mo1–O10": 2.44}, "bader_charge_e": -1.86, "bader_charges_e": {"Mo1": 0.31, "C2": -0.42, "C5": -0.3, "C7": -0.34, "O10": -1.08}, "work_function_eV": {"clean": 4.45, "with_it": 4.17}, "d_band_centre_of_the_bonded_atoms_when_clean_eV": -0.18, "largest_move_of_a_slab_atom_Å": 0.26, "wavenumbers_cm-1": "29i 116 125 148 184 194 260 265 331 358 449 509 527 616 663 742 887 944 952 985 1036 1122 1167 1281 1338 2631 2673 2770 2788 2951", "structure_Å": "Mo1 0.00 0.00 0.77; C2 0.76 3.29 1.52; H3 0.48 4.24 2.06; H4 1.66 2.86 2.02; C5 -0.40 2.32 1.55; H6 -0.40 1.54 2.36; C7 -1.69 2.98 1.18; H8 -1.85 3.98 1.66; H9 -2.56 2.33 1.31; O10 0.37 -2.36 1.24; Mo(s) -1.13 0.33 -1.46; Mo(s) 0.91 -1.55 -1.56; Mo(s) -0.18 2.71 -0.54; Mo(s) 1.84 0.79 -0.71; Mo(s) -3.14 -0.52 0.05; Mo(s) -1.23 -2.26 0.07; Mo(s) 2.79 3.19 0.02; Mo(s) 0.84 5.21 0.04; Mo(s) -2.08 4.66 -0.67; Mo(s) 0.93 -3.99 0.13"}}, "run_times": ["a search for a fragment's poses with the learned potential PET-MAD (76 atoms): 1,374 s on 16 vCPUs (Intel Xeon).", "a search for a step's saddles with the learned potential PET-MAD (76 atoms): 426 s on 16 vCPUs (AMD EPYC).", "rev-vdW-DF2 search for a saddle and its ends in our DFT code, with the learned potential PET-MAD choosing the steps, 2 runs (76 atoms): 588 to 1,322 s each on 16 vCPUs (AMD EPYC, Intel Xeon).", "rev-vdW-DF2 relaxation of a slab in our DFT code (66 atoms): 29 s on 16 vCPUs (AMD EPYC).", "rev-vdW-DF2 single point on a slab in our DFT code, with a search for lower electronic states, 3 runs (66 to 76 atoms): 16 to 364 s each on 16 vCPUs (AMD EPYC).", "r²SCAN+rVV10 single point on a slab in our DFT code, with a search for lower electronic states, 2 runs (66 to 76 atoms): 117 to 369 s each on 16 vCPUs (AMD EPYC, Intel Xeon).", "optB88-vdW single point on a slab in our DFT code, with a search for lower electronic states, 2 runs (66 to 76 atoms): 36 to 118 s each on 16 vCPUs (AMD EPYC, Intel Xeon).", "RPBE single point on a slab in our DFT code, with a search for lower electronic states, 2 runs (66 to 76 atoms): 34 to 36 s each on 16 vCPUs (AMD EPYC).", "searches for saddles and their ends with a learned potential, and not DFT (76 atoms): 26 s on one shared H100.", "rev-vdW-DF2 force constants of an adsorbate by finite differences in our DFT code, 2 runs (76 atoms): 585 to 1,376 s each on 16 vCPUs (Intel Xeon)."]}